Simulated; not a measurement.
{"formula": "SrLu2O4", "space_group": "Fd-3m", "property": "infrared spectrum", "method": {"name": "r²SCAN, from the harmonic vibrations at Γ and the Born charges", "program": "dft", "known_error": "In our tests of r²SCAN on 200 measured infrared and Raman lines of 41 crystals, half of the frequencies were within 1.6% and nine in ten within 7%, soft ones worst, but no intensity was compared with a measurement."}, "notes": ["By symmetry, the optical modes are A1g + Eg + 3T2g, seen in Raman spectra alone; 4T1u, seen in infrared spectra alone; and 2A2u + 2Eu + T1g + 2T2u, seen in neither.", "Only a few kinds of bond are examined in naming a mode's motion, so it may also stretch others.", "The lines are at their harmonic, transverse frequencies. Stability away from Γ wasn't calculated. Intensities are areas, averaged over directions and for a mole of the formula as it's written. A relative one has the largest as 100, and is null where symmetry forbids the line. Only the main shares of the kinetic energy are given.", "The remaining notes are on the crystal's structure and ground state.", "The gap in r²SCAN is typically 20 to 30% too narrow, by our tests."], "caution": "The crystal's structure or ground state is in some doubt; see the notes after the results.", "values": {"infrared_active_lines": 4, "strongest_line_cm-1": 270, "its_intensity_km_per_mol": 3272, "total_intensity_km_per_mol": 4852, "highest_polar_longitudinal_frequency_cm-1": 557, "lines": [{"frequency_cm-1": 81, "symmetry": "T2u", "relative_intensity": null, "raman_active": false, "kinetic_energy": "Lu 96%"}, {"frequency_cm-1": 118, "symmetry": "T1u", "relative_intensity": 0, "raman_active": false, "kinetic_energy": "Lu 51%, Sr 45%"}, {"frequency_cm-1": 133, "symmetry": "Eu", "relative_intensity": null, "raman_active": false, "kinetic_energy": "Lu 100%"}, {"frequency_cm-1": 147, "symmetry": "T2g", "relative_intensity": null, "raman_active": true, "kinetic_energy": "Sr 95%"}, {"frequency_cm-1": 198, "symmetry": "T1u", "relative_intensity": 19, "raman_active": false, "kinetic_energy": "Lu 59%, Sr 33%"}, {"frequency_cm-1": 234, "symmetry": "A2u", "relative_intensity": null, "raman_active": false, "kinetic_energy": "Lu 100%"}, {"frequency_cm-1": 270, "symmetry": "T1u", "relative_intensity": 100, "raman_active": false, "kinetic_energy": "O 82%, Lu 17%", "motion": "stretches Lu–O"}, {"frequency_cm-1": 280, "symmetry": "T2u", "relative_intensity": null, "raman_active": false, "kinetic_energy": "O 96%", "motion": "stretches Lu–O"}, {"frequency_cm-1": 335, "symmetry": "T1g", "relative_intensity": null, "raman_active": false, "kinetic_energy": "O 100%", "motion": "stretches Lu–O"}, {"frequency_cm-1": 371, "symmetry": "Eg", "relative_intensity": null, "raman_active": true, "kinetic_energy": "O 100%", "motion": "stretches Lu–O"}, {"frequency_cm-1": 403, "symmetry": "Eu", "relative_intensity": null, "raman_active": false, "kinetic_energy": "O 100%", "motion": "stretches Lu–O"}, {"frequency_cm-1": 427, "symmetry": "T2g", "relative_intensity": null, "raman_active": true, "kinetic_energy": "O 95%", "motion": "stretches Sr–O and Lu–O"}, {"frequency_cm-1": 431, "symmetry": "T1u", "relative_intensity": 29, "raman_active": false, "kinetic_energy": "O 94%", "motion": "stretches Sr–O and Lu–O"}, {"frequency_cm-1": 523, "symmetry": "T2g", "relative_intensity": null, "raman_active": true, "kinetic_energy": "O 100%", "motion": "stretches Lu–O"}, {"frequency_cm-1": 533, "symmetry": "A2u", "relative_intensity": null, "raman_active": false, "kinetic_energy": "O 100%", "motion": "stretches Sr–O and Lu–O"}, {"frequency_cm-1": 592, "symmetry": "A1g", "relative_intensity": null, "raman_active": true, "kinetic_energy": "O 100%", "motion": "stretches Sr–O and Lu–O"}]}, "structure": {"origin_choice": 2, "cell": {"a": 9.608}, "sites": [["Sr", "8a", 0.125, 0.125, 0.125], ["Lu", "16d", 0.5, 0.5, 0.5], ["O", "32e", 0.2677, 0.2677, 0.2677]], "relaxed_in": "r²SCAN", "starting_structure": "a calculated one from the Alexandria database"}, "ground_state": {"method": "r²SCAN", "program": "dft", "energy_above_hull_meV_per_atom": 39, "magnetic_order": "none"}, "notes_on_the_results": {"notes": ["The Born charges, as means over directions and each element's atoms, are 2.49 for Sr, 3.54 for Lu and −2.39 for O. A line's dipole needn't follow from the mean Born charges, since their principal values run from 2.88 to 4.86 for Lu. A flat surface's strongest phonon polariton, at which the permittivity is −1, lies at 521 cm⁻¹, and most of its motion is that of lines of higher frequency than the one at 270 cm⁻¹.", "The remaining notes are on the crystal's structure and ground state.", "The crystal lies 39 meV per atom above another structure of this formula, one from the Materials Project in space group Pnma."]}, "run_times": {"this_property": ["r²SCAN DFPT Γ-point phonons, permittivity and Born charges with their ground state (14 atoms, 4×4×4 k-mesh, further k-points of its own for the field's response): 27 s on 16 vCPUs (AMD EPYC)."]}}